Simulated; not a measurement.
{"material": "amorphous HfAl₂O₅", "defect": "In in place of Al", "method": "These results are calculated by density functional theory, in the hybrid HSE06 unless a key names another functional. The film is modelled by 6 periodic cells, with no surface, which were chosen from 8 for a low energy and a wide gap. First the learned potential PET-MAD-S 1.6 quenched them from the melt at about 70 K/ps, with springs to keep hot anions from pairing. r²SCAN then aged each by keeping whichever of over 100 local disturbances lowered it, and r²SCAN+rVV10 relaxed it to zero stress. Plain r²SCAN then relaxed its atoms once more. Each site is a random Al atom of a cell. The film only relaxes about the defect, and isn't melted or annealed with it, so an impurity that was there during growth may be bonded otherwise. Our plane-wave PAW DFT code relaxed each charge at fixed volume and spin, first in r²SCAN (500 eV) from distorted starts and from the neighbouring charges' structures, and then in HSE06 (450 eV) from the best of those, at the k-point (¼, ¼, ¼), with Γ too for the band edges. Spin–orbit coupling and zero-point motion are left out. Charged cells have Kumagai and Oba's correction, and vertical levels that of Gake et al., both in our own code, with the film's dielectric constants from perturbation theory in r²SCAN, at Γ in one to three of its cells.", "known_error": "In our tests, mostly on vacancies, H and main-group guests in oxides and nitrides, a site's thermodynamic level in HSE06 moved by 0.05 eV in VASP at the same structures (root mean square), by 0.2 in a cell four times as large, and by 0.2 with 60% more starts, which moved a mean of six sites by 0.1. Most hardly moved, and a few by 1 eV or more. Those starts moved HSE06's vertical levels by 0.4 eV, and formation energies in both HSE06 and r²SCAN by 0.2, apart from two sites in Si₃N₄. Where we compared them, HSE06's gaps of such cells lay from about 1.5 eV under measured ones (SiO₂ and AlN) to about 1 over (Nb₂O₅), so whether a level near an edge is in a real film's gap isn't settled.", "check_against_measurements": "In HSE06, eleven vertical levels in amorphous oxides were 0.9 eV from measured absorption, photoemission and detrapping energies (root mean square), which misses our bar of 0.6, though an absorption also has the attraction that these leave out. The error in a change was 1.2 eV, against 2.1 for predicting none. HSE06's thermodynamic levels in two silicate glasses failed against redox potentials in melts: under 80% of pairs were in order, and changes were worse than predicting none. A melt compensates each charge and these cells don't, and the errors follow the defect's charge, by about 1 eV for each unit.", "definitions": "A level is the Fermi level at which two relaxed charges are equal in energy, whatever barrier lies between them. A vertical level keeps the atoms of its first charge, and has no attraction between electron and hole. Each method's edges are its own highest filled and lowest empty levels of the same cell with nothing added. They can be tail states, and they and the film's own traps can lie on the miscoordinated atoms that a fast quench leaves. U is the level at which a charge gains an electron less that at which it loses one. It is given only at sites where every carrier is on or beside the defect, and the spin on the In changes in both steps with no bond between anions made or broken, so its mean needn't be the difference of the mean levels. A carrier counts as spread if under about half of it lies in a sphere of 15 atoms' volume. So small a cell can't hold a shallow, hydrogen-like state. A state with no unpaired electron is spin-restricted. Each method has its own state of each charge, which is the lowest that it found, except that one with a spread carrier has to be 0.7 eV lower to count, and one with a carrier trapped elsewhere 0.5 eV. Charges that weren't tried can be lower, as the film itself can trap further carriers. A bond is any contact within 0.45 Å of the covalent radii's sum that no third atom bridges at over 80°. Formation energies have the Fermi level at the method's own valence edge, and exchange atoms with tetragonal In and fcc Al. They leave out what the glass itself gained, where undoing the defect shows a gain. If the In held all the change, its formal valence would be the charge plus 3. An atom's spin or share is that in its Voronoi cell.", "charges_tried": ["+1", "0", "−1", "−2"], "site": "2 of 6", "place_angstrom": [5.04, 6.18, 6.59], "bonds_of_the_Al_that_was_there_in_r2scan": "O at 1.80, O at 1.85, O at 1.87, O at 1.88, O at 1.95 Å", "the_host_cells_atoms_by_number_of_bonds_in_r2scan": {"Al": {"4": 13, "5": 8, "6": 7}, "Hf": {"6": 6, "7": 7, "8": 1}, "O": {"2": 2, "3": 49, "4": 19}}, "structure_before_relaxing_made_from_the_r2scan_host": {"lattice_angstrom": [[10.732, -0.236, -0.228], [-0.23, 10.615, 0.02], [-0.227, 0.023, 10.949]], "positions_angstrom": {"Al1": [4.7, 9.43, 9.65], "Al2": [2.92, 1.14, 8.83], "Al3": [5.49, 3.4, 0.52], "Al4": [5.31, 6.59, 3.25], "Al5": [2.24, 4.52, 8.93], "Al6": [5.73, 9.26, 7.14], "Al7": [6.22, 8.2, 0.74], "Al8": [2.58, 7.55, 4.81], "Al9": [5.25, 9.54, 4.17], "Al10": [9.05, 7.23, 0.06], "Al11": [7.95, 2.32, 3.15], "Al12": [4.5, 2.11, 3.25], "Al13": [7.86, 7.38, 3.32], "Al14": [5.91, 1.43, 9.15], "Al15": [9.43, 2.27, 7.7], "Al16": [-0.6, 1.37, 5.15], "Al17": [4.65, 0.27, 1.13], "Al18": [2.67, 4.89, 3.55], "Al19": [5.08, 3.78, 8.22], "Al20": [10.55, 3.86, 3.59], "Al21": [0.62, 2.43, 10.45], "Al22": [8.09, 4.91, 1.52], "Al23": [1.06, 1.83, 2.57], "Al24": [8.66, 4.99, 9.36], "Al25": [5.43, 4.01, 4.84], "Al26": [6.66, 6.83, 8.88], "Al27": [0.74, 5.28, 6.14], "Hf28": [8.53, -0.19, 9.1], "Hf29": [0.55, 10.45, 7.16], "Hf30": [2.9, 3.01, 6.3], "Hf31": [6.69, 1.67, 5.87], "Hf32": [3.79, 6.57, 0.07], "Hf33": [2.6, 7.97, 8.03], "Hf34": [10.46, 7.96, 4.89], "Hf35": [9.47, 9.7, 1.72], "Hf36": [1.23, 9.52, 10.48], "Hf37": [2.37, 10.08, 3.18], "Hf38": [0.43, 5.35, 0.76], "Hf39": [8.85, 2.06, 0.38], "Hf40": [9.8, 7.6, 8.19], "Hf41": [8.47, 5.2, 6.17], "O42": [7.37, 1.32, 10.04], "O43": [5.61, 3.12, 9.79], "O44": [8.56, 1.0, 2.12], "O45": [9.34, 3.96, -0.15], "O46": [6.26, 10.12, 8.63], "O47": [1.96, 6.53, 0.77], "O48": [9.52, 6.05, 1.44], "O49": [4.96, 7.33, 1.59], "O50": [9.13, 8.64, 3.42], "O51": [10.24, 9.81, 8.72], "O52": [1.07, 6.51, 4.94], "O53": [5.51, 7.72, 10.0], "O54": [2.69, 1.59, 3.19], "O55": [4.2, 3.96, 3.42], "O56": [10.38, 6.22, 6.79], "O57": [1.9, 4.11, 4.96], "O58": [4.45, 4.78, 0.48], "O59": [4.18, 9.16, 7.9], "O60": [0.35, -0.11, 5.1], "O61": [10.02, 4.21, 5.24], "O62": [8.95, 3.92, 7.9], "O63": [4.89, 0.15, 2.99], "O64": [1.16, 4.1, 10.24], "O65": [5.64, 5.45, 8.22], "O66": [8.44, 1.53, 4.71], "O67": [5.61, 9.82, 0.44], "O68": [3.46, 6.46, 3.61], "O69": [-0.24, 8.7, 0.62], "O70": [7.01, 5.95, 2.56], "O71": [1.09, 4.65, 2.64], "O72": [3.33, 3.12, 8.55], "O73": [2.4, 1.25, 7.08], "O74": [1.44, 8.68, 6.45], "O75": [8.18, 8.29, 9.41], "O76": [8.15, 6.2, 7.97], "O77": [7.16, 3.35, 1.19], "O78": [6.3, 2.51, 3.73], "O79": [7.91, 8.2, 1.21], "O80": [7.03, 3.76, 5.82], "O81": [9.57, 8.8, 6.56], "O82": [0.73, 0.12, 2.37], "O83": [0.29, 2.5, 1.15], "O84": [4.73, 2.02, 1.36], "O85": [9.45, 0.06, -0.01], "O86": [5.92, 10.25, 5.67], "O87": [3.42, 6.95, 6.39], "O88": [2.99, 6.09, 9.05], "O89": [5.65, 2.14, 7.56], "O90": [9.93, 6.18, 9.88], "O91": [-0.16, 1.77, 6.82], "O92": [1.49, 4.33, 7.38], "O93": [4.53, 2.18, 5.2], "O94": [6.24, 8.18, 3.67], "O95": [9.89, 1.83, 9.33], "O96": [4.4, 0.63, 9.7], "O97": [8.98, 3.76, 2.75], "O98": [2.82, 10.04, 1.22], "O99": [1.99, 10.06, 8.61], "O100": [8.11, 1.12, 7.39], "O101": [6.15, 7.59, 7.14], "O102": [7.46, 5.95, 10.43], "O103": [1.76, 1.18, 10.21], "O104": [3.13, 8.56, 10.18], "O105": [1.31, 8.53, 3.74], "O106": [0.9, 7.92, 9.18], "O107": [0.13, 2.37, 3.92], "O108": [3.63, 9.02, 4.52], "O109": [5.69, 5.81, 4.9], "O110": [8.69, 6.62, 4.74], "O111": [4.43, 4.34, 6.48], "In112": [5.04, 6.18, 6.59]}}, "gap_in_hse06_ev": 5.89, "gap_in_r2scan_ev": 4.81, "levels": [{"charges": "+1/0", "above_valence_edge_in_hse06_ev": 1.15, "below_conduction_edge_in_hse06_ev": 4.74, "above_valence_edge_in_r2scan_ev": 0.39, "notes_on_hse06": ["Here a carrier lies mainly on the film's atoms beyond the defect's first neighbours at charge +1, in a trap that the film has anyway or that the defect made."]}, {"charges": "0/−1", "above_valence_edge_in_hse06_ev": 5.04, "below_conduction_edge_in_hse06_ev": 0.84, "above_valence_edge_in_r2scan_ev": 4.11}, {"charges": "−1/−2", "above_valence_edge_in_hse06_ev": 4.33, "below_conduction_edge_in_hse06_ev": 1.56, "above_valence_edge_in_r2scan_ev": 3.56}, {"charges": "0/−2", "above_valence_edge_in_hse06_ev": 4.69, "below_conduction_edge_in_hse06_ev": 1.2, "above_valence_edge_in_r2scan_ev": 3.83}], "vertical_levels": [{"from_charge": "−1", "to_charge": "0", "above_valence_edge_in_hse06_ev": 3.03, "below_conduction_edge_in_hse06_ev": 2.85}, {"from_charge": "−1", "to_charge": "−2", "above_valence_edge_in_hse06_ev": 5.77, "below_conduction_edge_in_hse06_ev": 0.11}, {"from_charge": "−2", "to_charge": "−1", "above_valence_edge_in_hse06_ev": 2.95, "below_conduction_edge_in_hse06_ev": 2.94}], "u_by_charge_in_hse06_ev": {"−1": -0.71}, "states_in_hse06": [{"charge": "+1", "unpaired_electrons": 1, "carriers": "some trapped elsewhere in the film", "lowest_of_the_charges_tried_at_fermi_levels": "below 1.15 eV", "formation_energy_in_r2scan_ev": 3.57, "correction_included_in_hse06_ev": 0.28, "bonds_of_the_added_In": "O at 2.06, O at 2.06, O at 2.10, O at 2.12, O at 2.14 Å", "atoms_with_most_spin": [{"atom": "O81", "spin": 0.85, "from_the_added_atom_angstrom": 4.5, "bonds": "Hf at 2.15, Hf at 2.17 Å"}], "other_minima": [{"uncorrected_energy_over_this_in_hse06_ev": 0.52, "unpaired_electrons": 1}, {"uncorrected_energy_over_this_in_hse06_ev": 0.9, "unpaired_electrons": 1, "carriers": "on or beside the defect"}], "unpaired_electrons_tried_in_either_method": [1], "starts": {"HSE06": 3, "r²SCAN": 10}, "largest_force_ev_per_angstrom": 0.031, "relaxed_positions_of_atoms_that_moved_over_0.15_angstrom": {"Al8": [2.5, 7.5, 4.64], "Hf29": [0.59, 10.65, 7.16], "Hf33": [2.45, 8.03, 8.08], "Hf36": [1.31, 9.52, 10.61], "O51": [9.97, 9.78, 8.26], "O52": [0.94, 6.53, 4.82], "O60": [-0.01, -0.18, 5.29], "O65": [5.66, 5.42, 8.38], "O74": [0.95, 8.68, 6.75], "O81": [8.92, 8.48, 6.41], "O87": [3.03, 7.04, 6.34], "O101": [6.28, 7.72, 7.27], "O105": [1.29, 8.68, 3.91], "O106": [0.84, 8.01, 9.33], "O109": [5.68, 5.75, 4.71], "In112": [4.94, 6.32, 6.58]}}, {"charge": "0", "unpaired_electrons": 0, "lowest_of_the_charges_tried_at_fermi_levels": "above 1.15 eV and below 4.69 eV", "formation_energy_in_r2scan_ev": 3.96, "bonds_of_the_added_In": "O at 2.03, O at 2.08, O at 2.09, O at 2.13, O at 2.14 Å", "unpaired_electrons_tried_in_either_method": [0], "starts": {"HSE06": 2, "r²SCAN": 9}, "largest_force_ev_per_angstrom": 0.023, "relaxed_positions_of_atoms_that_moved_over_0.15_angstrom": {"Al8": [2.47, 7.53, 4.67], "O52": [0.93, 6.53, 4.83], "O65": [5.72, 5.41, 8.37], "O87": [3.09, 6.92, 6.31], "O101": [6.38, 7.71, 7.24], "O109": [5.7, 5.72, 4.68]}}, {"charge": "−1", "unpaired_electrons": 1, "carriers": "on or beside the defect", "formation_energy_in_r2scan_ev": 8.07, "correction_included_in_hse06_ev": -0.06, "bonds_of_the_added_In": "O at 2.15, O at 2.19, O at 2.23, O at 2.23, O at 2.50 Å", "atoms_with_most_spin": [{"atom": "In112", "spin": 0.43}, {"atom": "O87", "spin": 0.12, "from_the_added_atom_angstrom": 2.5, "bonds": "Al at 1.86, Al at 1.92, Hf at 2.15, In at 2.50 Å"}, {"atom": "O101", "spin": 0.11, "from_the_added_atom_angstrom": 2.2, "bonds": "Al at 1.70, Al at 1.87, In at 2.23 Å"}], "unpaired_electrons_tried_in_either_method": [1], "starts": {"HSE06": 1, "r²SCAN": 13}, "largest_force_ev_per_angstrom": 0.029, "relaxed_positions_of_atoms_that_moved_over_0.15_angstrom": {"Al8": [2.33, 7.41, 4.5], "Al9": [5.09, 9.47, 4.24], "Al13": [7.74, 7.37, 3.47], "Al16": [-0.57, 1.54, 5.16], "Al18": [2.74, 4.75, 3.4], "Al20": [10.64, 4.17, 3.67], "Al23": [1.02, 1.98, 2.6], "Al27": [0.95, 5.47, 6.09], "Hf33": [2.48, 7.96, 7.89], "Hf34": [10.3, 7.95, 4.91], "O52": [0.62, 6.3, 4.47], "O56": [10.45, 6.37, 6.67], "O61": [10.09, 4.19, 5.39], "O65": [5.77, 5.42, 8.34], "O68": [3.38, 6.38, 3.46], "O70": [7.04, 6.07, 2.45], "O71": [1.2, 4.48, 2.51], "O74": [1.28, 8.78, 6.42], "O87": [2.47, 6.65, 6.19], "O97": [9.01, 3.94, 2.84], "O101": [6.51, 7.77, 7.29], "O105": [1.13, 8.55, 3.72], "O107": [0.12, 2.57, 3.95], "O108": [3.46, 8.89, 4.46], "O109": [5.68, 5.7, 4.63], "O110": [8.54, 6.63, 4.86], "In112": [4.93, 6.4, 6.52]}}, {"charge": "−2", "unpaired_electrons": 0, "carriers": "on or beside the defect", "lowest_of_the_charges_tried_at_fermi_levels": "above 4.69 eV", "formation_energy_in_r2scan_ev": 11.63, "correction_included_in_hse06_ev": 0.08, "bonds_of_the_added_In": "O at 2.21, O at 2.30, O at 2.32, O at 2.36, Hf at 3.08 Å", "other_minima": [{"uncorrected_energy_over_this_in_hse06_ev": 0.1, "unpaired_electrons": 0}], "unpaired_electrons_tried_in_either_method": [0, 2], "starts": {"HSE06": 2, "r²SCAN": 19}, "largest_force_ev_per_angstrom": 0.03, "relaxed_positions_of_atoms_that_moved_over_0.15_angstrom": {"Al8": [2.5, 7.49, 4.6], "Al9": [5.12, 9.51, 4.25], "Al13": [7.75, 7.39, 3.44], "Al16": [-0.47, 1.57, 5.15], "Al17": [4.54, 0.21, 1.27], "Al18": [2.72, 4.74, 3.45], "Al20": [10.52, 4.18, 3.66], "Al23": [1.04, 2.09, 2.57], "Al27": [0.87, 5.36, 6.06], "Hf33": [2.55, 7.93, 7.84], "Hf34": [10.35, 7.72, 4.88], "Hf37": [2.09, 10.21, 3.38], "O52": [0.38, 6.08, 4.38], "O56": [10.39, 6.32, 6.63], "O60": [0.7, 0.23, 5.01], "O61": [9.99, 4.07, 5.43], "O65": [5.83, 5.44, 8.34], "O70": [7.05, 6.09, 2.42], "O71": [1.24, 4.39, 2.48], "O82": [0.61, 0.3, 2.44], "O87": [2.22, 6.59, 6.13], "O97": [8.94, 3.92, 2.8], "O98": [2.67, 10.07, 1.37], "O101": [6.66, 7.88, 7.38], "O105": [1.17, 8.43, 3.77], "O107": [0.06, 2.62, 3.88], "O108": [3.47, 8.99, 4.49], "O109": [5.77, 5.68, 4.63], "O110": [8.49, 6.6, 4.85], "In112": [4.94, 6.53, 6.49]}}]}